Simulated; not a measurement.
{"formula": "Tl2MgNpSe4", "space_group": "P2/m", "property": "refractive index and optical absorption", "method": {"name": "r²SCAN+rVV10 by independent particles, moved to HSE06's gap, without excitons, local fields, phonons or spin–orbit coupling", "program": "dft", "known_error": "We have no test on magnets, and in our tests on 54 other crystals with direct gaps over 1.2 eV, it missed the refractive index measured below the gap by 3% on average."}, "notes": ["In a magnet one shift for all transitions is crude, and those within an ion's own shell, which colour many such crystals, are missing. With Tl and Np, spin–orbit coupling could lower the edge by anything from almost nothing to about 1.2 eV, and no value from this spectrum is corrected for that. If p, d or f levels of Tl and Np form a band edge, spin–orbit coupling mixes them, which can brighten a weak or forbidden transition, though not one that parity forbids, and can shrink the spread between polarisations. r²SCAN+rVV10 misplaces the f levels of Np, so the transitions from or to them are unreliable.", "Spin–orbit coupling, which is left out, splits a partly filled f shell, and may change the gap and this spectrum markedly.", "The onsets share the error of HSE06's gap. We have no test on such magnets, and in our tests on four magnetic dioxides of actinides HSE06 missed the measured gap by 0.3 eV on average.", "The remaining notes are on the crystal's structure and ground state.", "A partly filled 5f shell has several states in r²SCAN, and a calculation can end in one that is up to 0.1 eV per atom above the lowest, with another gap and another ranking of the magnetic orders.", "The ground state's moments on neptunium are the spins alone, without the orbital moments that spin–orbit coupling brings. The real moments on neptunium, and their order, may be quite different, or they may vanish.", "r²SCAN puts the filled 5f levels of neptunium too high and the empty ones too low, so the real gap may be much wider than r²SCAN's.", "r²SCAN+rVV10 can choose the wrong magnetic order, or give one to a crystal that really has none."], "values": {"refractive_index_at_long_wavelengths": 2.84, "electronic_permittivity": 8.08, "refractive_index_at_589_nm": 3.34, "refractive_index_at_589_nm_by_polarisation": {"along b": 3.21, "at 47° from a": 3.24, "at 30° from c": 3.56}, "birefringence_at_long_wavelengths": 0.211, "birefringence_at_589_nm": 0.348, "abbe_number": null, "onset_of_direct_absorption_at_1_per_μm_eV": 1.84, "onset_above_band_gap_eV": 0.53, "onset_of_direct_absorption_at_10_per_μm_eV": 2.3, "direct_absorption_at_589_nm_per_μm": 4.2, "efficiency_of_an_ideal_solar_cell_0.5_μm_thick_by_direct_absorption_percent": 18.8}, "structure": {"cell": {"a": 6.928, "b": 4.116, "c": 8.049, "beta": 107.12}, "sites": [["Tl", "1a", 0, 0, 0], ["Tl", "1e", 0.5, 0.5, 0], ["Mg", "1f", 0, 0.5, 0.5], ["Np", "1g", 0.5, 0, 0.5], ["Se", "2m", 0.23, 0, 0.6969], ["Se", "2n", 0.261, 0.5, 0.2942]], "relaxed_in": "r²SCAN+rVV10", "starting_structure": "a calculated one from the Alexandria database"}, "ground_state": {"method": "r²SCAN+rVV10", "program": "dft", "energy_above_hull_meV_per_atom": 19, "magnetic_order": "antiferromagnetic"}, "notes_on_the_results": {"notes": ["Every transition is moved up by 0.62 eV, which makes the least direct gap 1.62 eV, as in HSE06. The band gap in HSE06 is 1.31 eV, and without phonons nothing is absorbed between the two.", "The transition across r²SCAN+rVV10's least direct gap is weak: its Kane energy 2|p|²/m is 0.02 eV, as a mean over polarisations. The first transition at that point whose mean Kane energy is 1 eV or more lies 2.18 eV higher.", "Some polarisation reaches 1 per μm at 1.65 eV, and at 1.93 eV all of them do, a spread of 0.28 eV. The first polarisation lies at 27° from c and the last along b, 90° apart.", "Up to 9 eV, the mean ε₂, smoothed by 0.1 eV, has a peak of 13 at 5.2 eV.", "Light of 589 nm lies above the direct gap, so the index there is the real part of a complex one, which we haven't tested and which can change fast with the wavelength. The mean index doesn't rise from 656 nm to 486, where it is 3.22 and 3.18, so it has no Abbe number.", "Sunlight (AM1.5G) offers 35.6 mA/cm² above the band gap of 1.31 eV, of which a film 500 nm thick on a mirror, with no reflection at its front, absorbs 20.4 by direct transitions. With only the radiative loss of a perfect absorber with that gap, a film's efficiency would be 18.8%. With so indirect a gap a real film also absorbs with a phonon's help, as silicon does, and could be far more efficient."]}, "run_times": {"this_property": ["HSE06 single point with band energies (16 atoms, 3×3×3 k-mesh, bands at 7 k-points, spin-polarised): 15 min on 16 vCPUs (Intel Xeon).", "HSE06 single point with band energies (16 atoms, 3×3×3 k-mesh, bands at 7 k-points, spin-polarised): 15 min on 32 vCPUs (Intel Xeon).", "PBEsol+U single point, 3 runs (16 atoms, 9 k-points, spin-polarised): 46 s to 3.2 min each on 4 vCPUs (Intel Xeon), summing to 5.2 min.", "PBEsol+U search for the lowest filling of the orbitals (16 atoms, 9 k-points, spin-polarised, light settings): 5.4 min on 4 vCPUs (Intel Xeon).", "r²SCAN+rVV10 single point with independent-particle optics, 2 runs (16 atoms, 105 k-points, spin-polarised): 2.3 min (1 k-point for the optics, 49 empty bands) and 25 min (103 empty bands, k·p interpolation between the k-points) on 16 vCPUs (Intel Xeon).", "Together these used 20 vCPU-hours."]}}